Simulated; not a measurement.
{"formula": "Hf2Au6Ga", "space_group": "C2/m", "property": "relaxed structure and formation energy", "method": {"name": "r²SCAN", "program": "our DFT code", "known_error": "On alloys and other crystals with few anions or none in our tests, it missed measured formation enthalpies by 0.05 eV per atom and volumes by 1.5% on average. Its competing phases and elements may have used any of our builds. Put on one zero, their energies agreed within 0.13 meV per atom in nine of ten, but about one magnetic run in fifty ended in another state."}, "notes": ["A learned potential took the relaxation's first steps, and DFT finished it. No distortion of lower symmetry was looked for, except any that an order of spins or orbitals brings, so the crystal may be unstable against one.", "The values with spin–orbit coupling rest on a further run, with no atom moved. All the others leave it out. In our tests on six compounds, our DFT code and VASP differed by 0.01 eV per atom on average in the coupling's effect on the formation energy.", "The hull is built from a list of measured and predicted phases of these elements, in the same method. Most of those were relaxed by a learned potential and then loosely by DFT, which in a few left the potential's cell as it was.", "In our tests the cohesive energies of 22 transition metals missed by 0.4 eV per atom on average, and a compound carries its elements' errors in proportion.", "The states at the Fermi level are averaged over about 0.1 eV.", "A label such as Au1 counts that element's sites, in the structure's order.", "The formation energy is relative to hcp Hf, fcc Au and α-Ga.", "Our list of phases has no other structure of this formula, so none was compared."], "structure": {"cell": {"a": 4.983, "b": 15.109, "c": 4.958, "beta": 119.64}, "sites": [["Hf", "4g", 0, 0.1634, 0], ["Au", "4i", 0.329, 0, 0.1701], ["Au", "8j", 0.1668, 0.3346, 0.332], ["Ga", "2c", 0, 0, 0.5]], "relaxed_in": "r²SCAN", "before_relaxation": {"source": "a calculated one from the Alexandria database", "space_group": "C2/m", "cell": {"a": 5.053, "b": 15.16, "c": 4.987, "beta": 119.52}, "sites": [["Hf", "4g", 0, 0.1636, 0], ["Au", "4i", 0.328, 0, 0.1696], ["Au", "8j", 0.1666, 0.3344, 0.3313], ["Ga", "2c", 0, 0, 0.5]]}}, "values": {"formation_energy_eV_per_atom": -0.428, "energy_above_hull_meV_per_atom": 46, "cohesive_energy_eV_per_atom": 4.44, "band_gap_eV": 0.0, "states_at_fermi_level_per_eV_per_atom": 0.26, "unenhanced_sommerfeld_coefficient_mJ_per_K2_per_mol_of_atoms": 0.62, "density_g_per_cm3": 16.47, "volume_Å3_per_atom": 18.02, "magnetic_order": "none", "formation_energy_with_spin_orbit_eV_per_atom": -0.452, "band_gap_with_spin_orbit_eV": 0.0, "states_at_fermi_level_with_spin_orbit_per_eV_per_atom": 0.26, "dimensions_of_bonding": 3, "is_polar": false, "nearest_neighbours_Å": {"Au–Ga": 2.83, "Hf–Au": 2.85}, "neighbours": {"Hf": "10 Au at 2.85 to 2.96 Å, 2 Ga at 3.50 Å and 2 Hf at 3.61 Å", "Au1": "3 Ga (1 at 2.83, 1 at 2.89 and 1 at 2.91 Å), 5 Au at 2.84 to 2.93 Å and 2 Hf at 2.85 Å", "Au2": "4 Hf at 2.86 to 2.96 Å, 5 Au at 2.86 to 2.94 Å and 1 Ga at 2.89 Å", "Ga": "10 Au (2 at 2.83, 6 at 2.89 and 2 at 2.91 Å)"}, "lowest_mixture_of_other_formulas": [{"formula": "HfAu3", "space_group": "Pmmn", "share_of_atoms": 0.667, "formation_energy_eV_per_atom": -0.505, "structure_is_from": "the Materials Project"}, {"formula": "AuGa2", "space_group": "Fm-3m", "share_of_atoms": 0.167, "formation_energy_eV_per_atom": -0.225, "structure_is_from": "the Materials Project"}, {"formula": "HfAu2", "space_group": "I4/mmm", "share_of_atoms": 0.167, "formation_energy_eV_per_atom": -0.596, "structure_is_from": "the Materials Project"}], "energy_above_that_mixture_meV_per_atom": 46}, "notes_on_the_results": {"notes": ["No lower state came from starting with parallel spins."]}, "run_times": {"relaxation_and_ground_state": ["The learned potential PET-MAD, first guess at the structure, which DFT may not use (9 atoms): 20 s on 4 vCPUs (AMD EPYC).", "Our DFT code, r²SCAN single point, 4 runs (9 atoms): from 18 s (60 k-points, spin-polarised) to 38 s (192 k-points, spin-polarised, light settings) on 4 vCPUs (Intel Xeon), summing to 1.8 min.", "Our DFT code, r²SCAN single point (9 atoms, 600 k-points): 26 s on 16 vCPUs (Intel Xeon).", "Our DFT code, r²SCAN relaxation, 2 runs (9 atoms): 13 s (256 k-points, 5 steps) and 42 s (600 k-points, 4 steps) on 16 vCPUs.", "Our DFT code, r²SCAN single point with band energies (9 atoms, 320 k-points, bands at 473 k-points): 37 s on 16 vCPUs (Intel Xeon).", "Our DFT code, r²SCAN single point with density of states (9 atoms, 120 k-points, 960-point k-mesh for the density of states): 24 s on 16 vCPUs (Intel Xeon).", "Our DFT code, r²SCAN+SOC single point with density of states (9 atoms, 120 k-points, 960-point k-mesh for the density of states): 60 s on 16 vCPUs (Intel Xeon).", "Together these used 62 vCPU-minutes."]}}